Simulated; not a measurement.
{"formula": "Sc2PtSi3", "space_group": "Fmmm", "property": "optical response and colour of a metal", "method": {"name": "r²SCAN", "program": "dft", "known_error": "In our tests on 21 metals, its reflectance near 633 nm missed the measured one by 4 percentage points in the median, but by 19 to 28 in copper, TiN and AuAl₂, and in an earlier test by 38 in VN."}, "notes": ["The spectrum is that of independent particles, without local fields or spin–orbit coupling. The free electrons' damping isn't calculated, but taken as 0.1 eV. The transitions between bands are smeared by 0.1 eV, and their lifetimes, which would smooth peaks and dips, are left out.", "A reflectance is a flat surface's at normal incidence, and the colour is that of its mirror reflection in daylight. They and ε are means over polarisations. The film is free-standing and has that mean ε, and the sunlight is AM1.5G. The sphere is far smaller than the wavelength, and a value for a range is a mean over photon energy.", "The lowest plasmon is taken as the first energy at which ε₁ rises through zero with an ε₂ under 2, or under 5 if that zero is sharp. The strongest peak of energy loss can lie far higher. Over 8 eV ε₁ often grazes zero, so the plasmon can be many eV wide, and another zero could have counted. Its energy hasn't been tested against measurement."], "structure": {"cell": {"a": 7.606, "b": 7.941, "c": 13.798}, "sites": [["Sc", "8f", 0.25, 0.25, 0.25], ["Sc", "8g", 0.2455, 0, 0], ["Pt", "8i", 0, 0, 0.3321], ["Si", "8i", 0, 0, 0.1648], ["Si", "16m", 0, 0.2498, 0.0827]], "relaxed_in": "r²SCAN", "starting_structure": "a calculated one from the Alexandria database"}, "values": {"unscreened_plasma_energy_of_free_electrons_eV": 3.32, "least_unscreened_plasma_energy_over_polarisations_eV": 2.64, "polarisation_of_plasmon_and_onset": "along a", "lowest_plasmon_eV": 15.36, "interband_onset_eV": null, "reflectance_percent": {"450 nm": 46, "550 nm": 52, "633 nm": 51, "650 nm": 50}, "permittivity_at_633_nm": {"ε1": 11, "ε2": 24}, "interband_ε2": {"0.5 eV": 24, "0.75 eV": 24, "1 eV": 18, "1.25 eV": 16, "1.5 eV": 16, "2 eV": 24, "3 eV": 15, "5 eV": 10}, "colour_CIELAB": {"L*": 77, "a*": -3, "b*": 5, "C*": 6}, "sunlight_absorbed_by_an_opaque_piece_percent": 50, "daylight_through_a_10_nm_film_percent": 20, "width_of_hyperbolic_range_eV": 0.0, "absorption_of_a_small_sphere_in_water_um2_per_um3": {"400 to 700 nm": 12, "700 to 1350 nm": 5.4}, "mean_interband_ε2_from_800_to_2500_nm": 19}, "ground_state": {"method": "r²SCAN", "program": "dft", "energy_above_hull_meV_per_atom": 21, "magnetic_order": "none"}, "notes_on_the_results": {"notes": ["The DFT code found the electrons' ground state again for the spectrum, with its own PAW datasets, at the structure that an earlier build had relaxed. The spectrum's ε₁ includes, at each photon energy, the part from the empty bands above those that are summed, and from the atoms' cores where their datasets allow that.", "The free electrons' plasma energy is 3.32 eV (3.7 along a, 3.5 along b and 2.6 along c). The plasmon is given for light polarised along a, where the crystal conducts best. That polarisation's ε₁ first rises through zero at 1.14 eV, but with an ε₂ of 12 that is too damped to count as a plasmon. The lowest zero that is sharp, or has little loss, is the plasmon at 15.36 eV.", "Up to 8 eV, the mean ε₂ of the transitions between bands has a local peak of 23 at 2.0 eV. For light polarised along a, the ε₂ of the transitions between bands is already over 1 at 0.3 eV, the lowest energy that is looked at, so no onset is given. A clear window, in which it stays under 1 just above the plasmon, is looked for only where the plasmon lies under 5 eV.", "At 633 nm, by axis, ε is 12 + 13i along a, 13 + 28i along b and 7.1 + 30i along c. Depending on the polarisation, it reflects 41% along a, 55% along b and 57% along c, a contrast of 16 points.", "The absorption of a small sphere of it in water has no strong, clear peak between 0.5 and 5 eV, but rises to 46 μm² per μm³ by 5 eV. The sphere's plasmon needs ε₁ near −3.5 and a small ε₂.", "From 3.35 eV to 5.74 eV, ε₁ is negative for one polarisation and positive for another, and that is the widest of several such stretches. But to count as hyperbolic it has to be larger in size than ε₂ in both, and no such range is 0.05 eV wide. Within that stretch it comes nearest at 4.73 eV, where ε is 1.9 + 7.5i along a, −1.4 + 12i along b and −2.8 + 11i along c."]}, "run_times": {"this_property": ["r²SCAN single point with independent-particle optics (12 atoms, 288 k-points, 93 empty bands, k·p interpolation between 144 of the k-points): 52 s on 16 vCPUs (Intel Xeon)."]}}